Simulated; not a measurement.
{"formula": "ThPa2Fe", "space_group": "Cmcm", "property": "optical response and colour of a metal", "method": {"name": "r²SCAN", "program": "dft", "known_error": "In our tests on 21 metals, its reflectance near 633 nm missed the measured one by 4 percentage points in the median, but by 19 to 28 in copper, TiN and AuAl₂, and in an earlier test by 38 in VN."}, "notes": ["The spectrum is that of independent particles, without local fields or spin–orbit coupling. The free electrons' damping isn't calculated, but taken as 0.1 eV. The transitions between bands are smeared by 0.1 eV, and their lifetimes, which would smooth peaks and dips, are left out.", "A reflectance is a flat surface's at normal incidence, and the colour is that of its mirror reflection in daylight. They and ε are means over polarisations. The film is free-standing and has that mean ε, and the sunlight is AM1.5G. The sphere is far smaller than the wavelength, and a value for a range is a mean over photon energy.", "Correlation, which makes the electrons of a narrow f band heavier, is left out, so the real plasma energies are probably lower. r²SCAN misplaces the f levels of Pa, so the transitions from or to them are unreliable.", "The lowest plasmon is taken as the first energy at which ε₁ rises through zero with an ε₂ under 2, or under 5 if that zero is sharp. The strongest peak of energy loss can lie far higher. Over 8 eV ε₁ often grazes zero, so the plasmon can be many eV wide, and another zero could have counted. Its energy hasn't been tested against measurement.", "The remaining notes are on the crystal's structure and ground state.", "Few compounds of Pa have been made, so a missing competing phase is likelier than usual.", "r²SCAN puts the magnetic metals Cr, Fe and Co too low in energy beside many of their compounds, so one that has been made can seem unstable, most of all where that element is among its competing phases.", "DFT can miss strong correlation in the 5f bands of protactinium, so the real states at the Fermi level may be quite different."], "values": {"unscreened_plasma_energy_of_free_electrons_eV": 4.73, "least_unscreened_plasma_energy_over_polarisations_eV": 3.7, "polarisation_of_plasmon_and_onset": "along a", "lowest_plasmon_eV": 13.89, "interband_onset_eV": null, "reflectance_percent": {"450 nm": 66, "550 nm": 66, "633 nm": 67, "650 nm": 67}, "permittivity_at_633_nm": {"ε1": -8.8, "ε2": 36}, "interband_ε2": {"0.5 eV": 152, "0.75 eV": 97, "1 eV": 65, "1.25 eV": 56, "1.5 eV": 46, "2 eV": 35, "3 eV": 25, "5 eV": 9.6}, "plasmonic_quality_−ε1/ε2_at_633_nm": 0.25, "colour_CIELAB": {"L*": 85, "a*": 1, "b*": 0, "C*": 1}, "sunlight_absorbed_by_an_opaque_piece_percent": 29, "daylight_through_a_10_nm_film_percent": 12, "width_of_hyperbolic_range_eV": 0.0, "absorption_of_a_small_sphere_in_water_um2_per_um3": {"400 to 700 nm": 8.3, "700 to 1350 nm": 2.7}, "mean_interband_ε2_from_800_to_2500_nm": 77}, "structure": {"cell": {"a": 3.497, "b": 11.268, "c": 9.363}, "sites": [["Th", "4c", 0, 0.0865, 0.25], ["Pa", "8f", 0, 0.3612, 0.0613], ["Fe", "4c", 0, 0.8099, 0.25]], "relaxed_in": "r²SCAN", "starting_structure": "a calculated one from the Alexandria database"}, "ground_state": {"method": "r²SCAN", "program": "dft", "energy_above_hull_meV_per_atom": 3, "magnetic_order": "none"}, "notes_on_the_results": {"notes": ["The free electrons' plasma energy is 4.73 eV (5.4 along a, 3.7 along b and 5.0 along c). The plasmon is given for light polarised along a, where the crystal conducts best. With the transitions between bands, the lowest plasmon lies at 13.89 eV, where that polarisation's ε₁ rises through zero and ε₂, with the free electrons' part, is 0.57.", "For light polarised along a, the ε₂ of the transitions between bands is already over 1 at 0.3 eV, the lowest energy that is looked at, so no onset is given. A clear window, in which it stays under 1 just above the plasmon, is looked for only where the plasmon lies under 5 eV.", "At 633 nm, depending on the polarisation, it reflects 70% along a, 65% along b and 65% along c, a contrast of 5 points.", "The absorption of a small sphere of it in water has no strong, clear peak between 0.5 and 5 eV, but rises to 49 μm² per μm³ by 5 eV. The sphere's plasmon needs ε₁ near −3.5 and a small ε₂."]}, "run_times": {"this_property": ["r²SCAN single point with independent-particle optics (8 atoms, 324 k-points, 191 bands, k·p interpolation between the k-points): 1.9 min on 4 vCPUs (AMD EPYC)."]}}